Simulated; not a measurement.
{"series": "Guests making the same hops into vacancies of amorphous Ru₅₀Ti₅₀, in which only the guest changes", "guest": "Cu", "host": "amorphous Ru₅₀Ti₅₀", "what": "One Cu atom on a site of Ru or Ti, hopping into a vacancy of that site's element beside it. A real glass needn't diffuse by vacancies, which can close up, above all when it's warm.", "method": "Plane-wave PAW DFT in our DFT code, in neutral cells at the host's own lattice, with a Gaussian smearing of 0.1 eV and no vibrational terms. r²SCAN relaxed the atoms to about 0.025 eV/Å, and ran climbing-image elastic bands to 0.06, at the one k-point (¼, ¼, ¼) and without the program's default test that a top has only one unstable direction. Its energies are single points with a search for lower electronic states, on a shifted 2×2×2 mesh, with a smooth cutoff centred on 510 eV, and are extrapolated to no smearing. PBEsol and RPBE have the same structures, scaled to the host's volume in that functional, with no relaxation or search of their own, so a very low barrier can come out negative. They start from r²SCAN's state, or for a foreign guest from V to Ni afresh, with a moment on it.", "search": "The learned potential PET-MAD-S 1.6 tried 24 random vacancies, each with up to three of its nearest like atoms. 20 stayed open at both ends of a hop with a barrier, and each took its easiest such hop. r²SCAN ran 12 of them for the host's own atom, and these are among those that it confirmed. So they aren't a fair sample of all its sites, and probably favour that atom over a guest. A guest starts from that atom's band. The potential also relaxed three bowed paths for it, and r²SCAN ran the lowest that went another way, if that was about as low. Other neighbours' hops, and the vacancy's way back round the guest, weren't tried.", "definitions": "The substitution energy is that of exchanging a host atom for the guest, with both elements as reservoirs. It and the binding count from any lower state to which the host relaxed once its atom was put back (host_settled_by_eV). A vacancy's formation energy is against its own element too. The binding is positive where the guest makes the vacancy cheaper to form. The barrier is the path's top over its start. The activation over the host's own atom is the guest's barrier, less that atom's on the same hop and less the binding. An element's reference is its crystal, relaxed in each functional: face-centred cubic Cu; hexagonal close-packed Ru; hexagonal close-packed Ti. A rate is (kT/h) exp(−barrier/kT), with that prefactor assumed, for a guest that is already at the start. It ignores the hop back, and so is no rate of diffusion. Neighbours lie within 0.45 Å of the sum of the two covalent radii. Charges and volumes are Bader's, and are null where the program warned of unstable basins at or beside the guest, and for Be, whose charges proved erratic. Moments are Hirshfeld's, and in a host that is otherwise no magnet a small one on the cell alone may be an artefact. atoms_near lists those within 3.6 Å of the guest, by their x, y and z from it in Å. band is at the one k-point, and gives each image's distance of the guest from its start in Å, and its energy in eV. Of the other bands, an unfinished one was usually stopped as too high, so its top is no saddle, and one to no well ends under 0.05 eV below its top. band's_warnings are the program's own codes. estimated_change_at_a_relaxed_volume_eV comes from the pressures and the bulk modulus, and isn't included in any value.", "lab_check": "This missed its check. In 14 cases in glasses of metals alone, changes between guests in the main method's mean activation over the host's own atom were set against those in measured activation energies of diffusion (Hahn et al., 1987; Dörner and Mehrer, 1991; Sharma et al., 1994; Faupel et al., 2003). They were off by a mean of 0.28 eV, or 99% of their measured size, and 3 of the 6 over 0.3 eV had the right sign. No barrier, binding, substitution energy or vacancy's energy was checked by itself.", "known_errors": "Sites differ, and one guest's barriers in one host scatter by a median 60% of their mean. A missed path leaves a barrier too high. Twice as many bowed paths from another seed moved 48 barriers by a mean of 0.000 eV (0.0% of their mean size). Going from the one k-point to the mesh moved 1309 barriers of voids and vacancies by a mean of 0.05 eV (5% of their mean size), and a 3×3×3 mesh then moved 16 voids' barriers by a mean of 0.02 eV (1% of their mean size). VASP's r²SCAN, on the same structures, differed from 23 barriers by a mean of 0.005 eV (0.5% of their mean size). The test of a top's order left 13 voids' barriers unchanged, 12 of them in metallic glasses. Three more, in trial cells of nitrides, gave no comparison, as the repeat found a lower start. No larger cell was tried.", "the_host": {"cells": "3 periodic cells with no surface, chosen from four or five for a low energy and no strong Bragg peak, though so small a cell can be partly ordered or demixed. Learned potentials quenched them from the melt (NEP89, under 1 GPa, at about 100 K/ps; PET-MAD-S 1.6 at about 100 and 2000 K/ps). The learned PET-MAD-S 1.6 annealed each briefly and kept whichever of 510 or more local disturbances, swaps of unlike atoms among them, lowered it, and r²SCAN relaxed it to about zero stress. Such a glass can still settle further, and a deposited film can be more porous, less pure or crystalline.", "atoms_in_a_cell": {"Ru": 50, "Ti": 50}, "in_r²SCAN_without_spin": {"density_g_cm3": 8.17, "one_cell's_rough_bulk_modulus_GPa": 200, "states_at_the_Fermi_level_per_eV_and_atom": 0.7, "mean_Bader_charges_e": {"Ru": -1.29, "Ti": 1.29}}}, "over_the_hops": {"on_Ru_sites": {"substitution_energy_eV": {"count": 3, "mean": {"r²SCAN": 0.51, "PBEsol": 0.42, "RPBE": 0.44}, "r²SCAN's_range": [0.77], "r²SCAN's_standard_error": 0.2, "methods'_agreement_beyond_0.05_eV": {"on_each_member's_sign": {"agree": 3, "disagree": 0}, "on_each_pair's_order": {"agree": 3, "disagree": 0}}}, "binding_to_the_vacancy_eV": {"count": 3, "mean": {"r²SCAN": -0.17, "PBEsol": -0.16, "RPBE": -0.15}, "r²SCAN's_range": [-0.41, 0.01], "r²SCAN's_standard_error": 0.12, "methods'_agreement_beyond_0.05_eV": {"on_each_member's_sign": {"agree": 2, "disagree": 0, "too_close_to_tell": 1}, "on_each_pair's_order": {"agree": 3, "disagree": 0}}}, "barrier_eV": {"count": 3, "mean": {"r²SCAN": 0.47, "PBEsol": 0.44, "RPBE": 0.41}, "r²SCAN's_range": [0.4, 0.59], "r²SCAN's_standard_error": 0.06, "methods'_agreement_beyond_0.05_eV": {"on_each_member's_sign": {"agree": 3, "disagree": 0}, "on_each_pair's_order": {"agree": 2, "disagree": 0, "too_close_to_tell": 1}}}, "activation_over_the_host's_own_atom_eV": {"count": 3, "mean": {"PBEsol": -0.1, "RPBE": -0.11}, "r²SCAN's_range": [0.08], "methods'_agreement_beyond_0.05_eV": {"on_each_member's_sign": {"agree": 2, "disagree": 0, "too_close_to_tell": 1}, "on_each_pair's_order": {"agree": 3, "disagree": 0}}}}, "on_Ti_sites": {"substitution_energy_eV": {"count": 1, "mean": {"r²SCAN": 1.1, "PBEsol": 1.01, "RPBE": 0.97}, "methods'_agreement_beyond_0.05_eV": {"on_each_member's_sign": {"agree": 1, "disagree": 0}}}, "binding_to_the_vacancy_eV": {"count": 1, "mean": {"r²SCAN": 0.1, "PBEsol": 0.05, "RPBE": 0.06}, "methods'_agreement_beyond_0.05_eV": {"on_each_member's_sign": {"agree": 0, "disagree": 0, "too_close_to_tell": 1}}}, "barrier_eV": {"count": 1, "mean": {"r²SCAN": 0.99, "PBEsol": 0.98, "RPBE": 0.82}, "methods'_agreement_beyond_0.05_eV": {"on_each_member's_sign": {"agree": 1, "disagree": 0}}}, "activation_over_the_host's_own_atom_eV": {"count": 1, "mean": {"PBEsol": -0.01, "RPBE": -0.15}, "methods'_agreement_beyond_0.05_eV": {"on_each_member's_sign": {"agree": 0, "disagree": 0, "too_close_to_tell": 1}}}}}, "hops": [{"hop": 1, "cell": 1, "between_sites_of": "Ru", "barrier_eV": {"r²SCAN": 0.59, "PBEsol": 0.62, "RPBE": 0.56}, "end_over_start_eV": {"r²SCAN": 0.17, "PBEsol": 0.22, "RPBE": 0.23}, "substitution_energy_eV": {"r²SCAN": 0.77, "PBEsol": 0.65, "RPBE": 0.64}, "binding_to_the_vacancy_eV": {"r²SCAN": 0.01, "PBEsol": 0.0, "RPBE": 0.0}, "activation_over_the_host's_own_atom_eV": {"r²SCAN": -0.12, "PBEsol": -0.1, "RPBE": -0.12}, "barrier_of_the_host's_own_atom_eV": {"r²SCAN": 0.7, "RPBE": 0.68}, "vacancy's_formation_energy_with_no_guest_eV": {"r²SCAN": 1.43, "PBEsol": 1.34, "RPBE": 1.22}, "log10_of_the_hop's_rate_per_s": {"100 °C": {"r²SCAN": 4.9, "PBEsol": 4.5, "RPBE": 5.3, "spread": 0.8}, "400 °C": {"r²SCAN": 8.7, "PBEsol": 8.5, "RPBE": 9.0, "spread": 0.5}}, "in_r²SCAN": {"with_no_vacancy": {"distance_from_the_site_Å": 0.3, "neighbours": {"Ru": {"count": 3, "shortest_Å": 2.49, "mean_Å": 2.64}, "Ti": {"count": 8, "shortest_Å": 2.56, "mean_Å": 2.81}}, "charge_e": -0.85, "volume_Å³": 16.5, "moment_μB": 0.0}, "at_the_start": {"neighbours": {"Ru": {"count": 2, "shortest_Å": 2.57, "mean_Å": 2.64}, "Ti": {"count": 9, "shortest_Å": 2.6, "mean_Å": 2.87}}, "charge_e": -1.11, "volume_Å³": 19.4, "moment_μB": 0.0, "atoms_near": "Ru 1.50 -2.04 -0.44; Ti -2.27 -1.10 -0.64; Ti 0.56 1.46 2.18; Ru 2.60 0.48 0.57; Ti -0.78 1.19 -2.42; Ti -1.68 -0.51 2.19; Ti 0.68 2.73 -0.27; Ti 2.14 0.04 -1.91; Ti -2.29 1.76 0.63; Ti -0.11 -1.82 -2.33; Ti -0.50 -3.25 0.54"}, "at_the_top": {"neighbours": {"Ru": {"count": 4, "shortest_Å": 2.48, "mean_Å": 2.87}, "Ti": {"count": 5, "shortest_Å": 2.53, "mean_Å": 2.79}}, "charge_e": -0.72, "volume_Å³": 18.1, "moment_μB": 0.0, "atoms_near": "Ru 1.28 -1.43 -1.56; Ti 0.28 2.14 1.32; Ti -2.14 0.21 1.37; Ru 2.40 1.12 -0.41; Ti -2.30 -0.48 -1.47; Ti -0.67 -2.72 -0.45; Ru 2.16 0.16 2.25; Ru 0.99 -2.46 1.79; Ti 2.92 -1.34 0.51; Ti -0.04 -0.71 3.32; Ti -2.50 2.37 -0.29; Ru -1.87 -2.08 2.07; Ti 0.52 3.33 -1.18"}, "moving_most_across_the_top": "the guest", "at_the_end": {"neighbours": {"Ru": {"count": 5, "shortest_Å": 2.55, "mean_Å": 2.7}, "Ti": {"count": 6, "shortest_Å": 2.58, "mean_Å": 2.76}}, "charge_e": -0.69, "volume_Å³": 16.1, "moment_μB": 0.0}, "jump_Å": 1.97, "neighbours_left_behind": 5, "other_atoms_that_moved_over_1_Å": [], "band": [[0.0, 0.0], [0.3, 0.12], [0.8, 0.43], [1.2, 0.61], [1.5, 0.47], [1.8, 0.26], [2.0, 0.19]], "moved_with_spin": false, "rise_in_the_cell's_pressure_from_start_to_top_GPa": 0.27, "estimated_change_at_a_relaxed_volume_eV": {"barrier": 0.01}}}, {"hop": 2, "cell": 1, "between_sites_of": "Ru", "barrier_eV": {"r²SCAN": 0.42, "PBEsol": 0.37, "RPBE": 0.35}, "end_over_start_eV": {"r²SCAN": 0.27, "PBEsol": 0.3, "RPBE": 0.27}, "substitution_energy_eV": {"r²SCAN": 0.64, "PBEsol": 0.55, "RPBE": 0.58}, "binding_to_the_vacancy_eV": {"r²SCAN": -0.41, "PBEsol": -0.36, "RPBE": -0.32}, "activation_over_the_host's_own_atom_eV": {"r²SCAN": 0.08, "PBEsol": 0.04, "RPBE": 0.0}, "barrier_of_the_host's_own_atom_eV": {"r²SCAN": 0.74, "PBEsol": 0.69, "RPBE": 0.67}, "vacancy's_formation_energy_with_no_guest_eV": {"r²SCAN": 1.45, "PBEsol": 1.38, "RPBE": 1.3}, "log10_of_the_hop's_rate_per_s": {"100 °C": {"r²SCAN": 7.3, "PBEsol": 7.9, "RPBE": 8.2, "spread": 0.9}, "400 °C": {"r²SCAN": 10.0, "PBEsol": 10.4, "RPBE": 10.5, "spread": 0.5}}, "in_r²SCAN": {"with_no_vacancy": {"distance_from_the_site_Å": 0.2, "neighbours": {"Ru": {"count": 4, "shortest_Å": 2.55, "mean_Å": 2.78}, "Ti": {"count": 7, "shortest_Å": 2.56, "mean_Å": 2.68}}, "charge_e": -0.9, "volume_Å³": 16.2, "moment_μB": 0.0}, "at_the_start": {"neighbours": {"Ru": {"count": 3, "shortest_Å": 2.59, "mean_Å": 2.87}, "Ti": {"count": 7, "shortest_Å": 2.57, "mean_Å": 2.67}}, "charge_e": -1.16, "volume_Å³": 19.1, "moment_μB": 0.0, "atoms_near": "Ti -2.15 -0.50 1.32; Ti 0.65 -2.31 -0.95; Ru -0.48 -0.38 -2.52; Ti 2.54 0.63 0.53; Ti 0.87 1.81 -1.77; Ti -0.99 2.34 0.91; Ti 0.82 -1.53 2.07; Ti -2.34 0.44 -1.39; Ru -1.92 -2.06 -0.64; Ru 2.23 -0.57 -2.12"}, "at_the_top": {"neighbours": {"Ru": {"count": 1, "shortest_Å": 2.8, "mean_Å": 2.8}, "Ti": {"count": 8, "shortest_Å": 2.44, "mean_Å": 2.77}}, "charge_e": -1.21, "volume_Å³": 20.3, "moment_μB": 0.0, "atoms_near": "Ti -1.63 1.81 0.15; Ti 2.42 -0.27 -0.56; Ti 0.51 -2.26 1.30; Ti -2.34 -1.21 0.41; Ru 1.69 2.18 -0.51; Ti 0.51 1.06 -2.57; Ti -0.89 0.22 2.68; Ti 0.20 -2.65 -1.63; Ti 0.68 2.52 1.77; Ti -2.71 -0.25 -2.26; Ru -0.81 -1.08 -3.33"}, "moving_most_across_the_top": "the guest", "at_the_end": {"neighbours": {"Ru": {"count": 3, "shortest_Å": 2.67, "mean_Å": 2.86}, "Ti": {"count": 7, "shortest_Å": 2.49, "mean_Å": 2.67}}, "charge_e": -1.15, "volume_Å³": 19.1, "moment_μB": 0.0, "cell's_moment_μB": 0.6}, "jump_Å": 2.56, "neighbours_left_behind": 7, "other_atoms_that_moved_over_1_Å": [], "band": [[0.0, 0.0], [0.3, 0.1], [0.7, 0.27], [1.2, 0.4], [1.7, 0.34], [2.1, 0.31], [2.6, 0.29]], "moved_with_spin": false, "rise_in_the_cell's_pressure_from_start_to_top_GPa": 0.02, "estimated_change_at_a_relaxed_volume_eV": {"barrier": 0.0}}}, {"hop": 3, "cell": 2, "between_sites_of": "Ru", "barrier_eV": {"r²SCAN": 0.4, "PBEsol": 0.32, "RPBE": 0.33}, "end_over_start_eV": {"r²SCAN": 0.06, "RPBE": 0.08}, "substitution_energy_eV": {"PBEsol": 0.05, "RPBE": 0.1}, "binding_to_the_vacancy_eV": {"r²SCAN": -0.11, "PBEsol": -0.11, "RPBE": -0.11}, "activation_over_the_host's_own_atom_eV": {"PBEsol": -0.23}, "vacancy's_formation_energy_with_no_guest_eV": {"PBEsol": 1.84, "RPBE": 1.68}, "log10_of_the_hop's_rate_per_s": {"100 °C": {"r²SCAN": 7.4, "PBEsol": 8.5, "RPBE": 8.4, "spread": 1.1}, "400 °C": {"r²SCAN": 10.1, "PBEsol": 10.7, "RPBE": 10.7, "spread": 0.6}}, "in_r²SCAN": {"with_no_vacancy": {"distance_from_the_site_Å": 0.3, "neighbours": {"Ru": {"count": 8, "shortest_Å": 2.56, "mean_Å": 2.77}, "Ti": {"count": 4, "shortest_Å": 2.59, "mean_Å": 2.66}}, "charge_e": -0.37, "volume_Å³": 13.2, "moment_μB": 0.0}, "at_the_start": {"neighbours": {"Ru": {"count": 7, "shortest_Å": 2.53, "mean_Å": 2.78}, "Ti": {"count": 4, "shortest_Å": 2.58, "mean_Å": 2.61}}, "charge_e": -0.42, "volume_Å³": 14.0, "moment_μB": 0.0, "cell's_moment_μB": 0.9, "atoms_near": "Ru -2.43 -0.66 0.29; Ti 1.79 -1.85 -0.09; Ti 0.94 0.29 2.41; Ti 0.55 2.54 0.25; Ru 0.48 1.50 -2.11; Ti -1.58 -0.04 -2.13; Ru -0.55 -2.63 0.12; Ru 2.57 0.80 0.11; Ru -1.37 1.22 2.15; Ru 0.61 -1.50 -2.44; Ru -1.28 -1.43 2.50; Ti 2.57 -0.03 -2.37"}, "at_the_top": {"neighbours": {"Ru": {"count": 5, "shortest_Å": 2.55, "mean_Å": 2.77}, "Ti": {"count": 6, "shortest_Å": 2.49, "mean_Å": 2.87}}, "charge_e": -0.47, "volume_Å³": 15.5, "moment_μB": 0.0, "cell's_moment_μB": 0.5, "atoms_near": "Ti 1.45 2.02 -0.16; Ru -1.91 -1.68 0.08; Ru -1.49 0.20 2.14; Ti -0.77 -1.01 -2.30; Ti 1.52 -0.32 2.17; Ru 1.12 0.65 -2.39; Ru -0.12 -2.07 1.82; Ti 2.06 -2.12 -0.26; Ti -3.14 0.28 -0.45; Ru 3.19 0.09 -0.19; Ru 0.50 2.38 2.18; Ti -1.80 2.55 1.06; Ru 0.02 -3.42 -0.46"}, "moving_most_across_the_top": "the guest", "at_the_end": {"neighbours": {"Ru": {"count": 5, "shortest_Å": 2.63, "mean_Å": 2.71}, "Ti": {"count": 6, "shortest_Å": 2.53, "mean_Å": 2.73}}, "charge_e": -0.67, "volume_Å³": 15.3, "moment_μB": 0.0}, "jump_Å": 2.54, "neighbours_left_behind": 6, "other_atoms_that_moved_over_1_Å": [], "band": [[0.0, 0.0], [0.1, 0.15], [0.2, 0.12], [0.5, 0.17], [1.1, 0.38], [1.8, 0.3], [2.2, 0.25], [2.5, 0.12], [2.5, 0.09], [2.5, 0.05]], "moved_with_spin": false, "rise_in_the_cell's_pressure_from_start_to_top_GPa": -0.1, "estimated_change_at_a_relaxed_volume_eV": {"barrier": 0.0}}}, {"hop": 4, "cell": 3, "between_sites_of": "Ti", "barrier_eV": {"r²SCAN": 0.99, "PBEsol": 0.98, "RPBE": 0.82}, "end_over_start_eV": {"r²SCAN": -0.17, "RPBE": -0.17}, "substitution_energy_eV": {"r²SCAN": 1.1, "PBEsol": 1.01, "RPBE": 0.97}, "binding_to_the_vacancy_eV": {"r²SCAN": 0.1, "PBEsol": 0.05, "RPBE": 0.06}, "activation_over_the_host's_own_atom_eV": {"PBEsol": -0.01, "RPBE": -0.15}, "vacancy's_formation_energy_with_no_guest_eV": {"r²SCAN": 2.28, "PBEsol": 2.26, "RPBE": 2.06}, "log10_of_the_hop's_rate_per_s": {"100 °C": {"r²SCAN": -0.5, "PBEsol": -0.3, "RPBE": 1.8, "spread": 2.3}, "400 °C": {"r²SCAN": 5.7, "PBEsol": 5.8, "RPBE": 7.0, "spread": 1.3}}, "in_r²SCAN": {"with_no_vacancy": {"distance_from_the_site_Å": 0.2, "neighbours": {"Ru": {"count": 7, "shortest_Å": 2.53, "mean_Å": 2.69}, "Ti": {"count": 5, "shortest_Å": 2.48, "mean_Å": 2.86}}, "charge_e": -0.34, "volume_Å³": 13.3, "moment_μB": 0.0}, "at_the_start": {"neighbours": {"Ru": {"count": 7, "shortest_Å": 2.51, "mean_Å": 2.69}, "Ti": {"count": 4, "shortest_Å": 2.47, "mean_Å": 2.82}}, "charge_e": -0.37, "volume_Å³": 13.9, "moment_μB": 0.0, "atoms_near": "Ti -1.79 -1.55 -0.71; Ru -0.54 2.27 -0.93; Ru 2.43 -0.73 0.21; Ti 0.68 0.53 2.53; Ru 1.74 1.88 0.80; Ru -1.92 -0.58 1.85; Ru 0.57 -2.64 -0.50; Ru 1.91 1.16 -1.68; Ru -0.38 -0.18 -2.76; Ti -2.62 1.32 0.39; Ti 1.01 -2.22 2.03"}, "at_the_top": {"neighbours": {"Ru": {"count": 7, "shortest_Å": 2.46, "mean_Å": 2.87}, "Ti": {"count": 4, "shortest_Å": 2.54, "mean_Å": 2.87}}, "charge_e": -0.23, "volume_Å³": 14.9, "moment_μB": 0.0, "atoms_near": "Ru -1.94 -1.46 0.40; Ru 2.18 1.10 -0.43; Ti 1.59 -0.58 1.89; Ru -0.29 1.24 -2.29; Ti -2.47 0.60 -0.92; Ti -0.91 -2.03 -1.96; Ru -0.78 1.05 2.68; Ru 2.62 -1.38 -0.94; Ru 1.44 2.22 1.79; Ru -0.46 -1.76 2.64; Ti 1.26 -2.97 0.49; Ru 0.62 3.32 -0.56"}, "moving_most_across_the_top": "the guest", "at_the_end": {"neighbours": {"Ru": {"count": 7, "shortest_Å": 2.54, "mean_Å": 2.6}, "Ti": {"count": 4, "shortest_Å": 2.58, "mean_Å": 2.72}}, "charge_e": -0.36, "volume_Å³": 12.8, "moment_μB": 0.0}, "jump_Å": 2.86, "neighbours_left_behind": 6, "other_atoms_that_moved_over_1_Å": [], "band": [[0.0, 0.0], [0.1, 0.08], [0.4, 0.34], [1.0, 0.77], [1.6, 1.0], [2.0, 0.81], [2.4, 0.34], [2.7, -0.04], [2.8, -0.16], [2.9]], "moved_with_spin": false, "rise_in_the_cell's_pressure_from_start_to_top_GPa": 0.39, "estimated_change_at_a_relaxed_volume_eV": {"barrier": 0.03}}}], "run_times": ["r²SCAN relaxations and elastic bands in our DFT code, for a hop into a vacancy, 8 runs (99 atoms): 26 to 46 s each on one H200.", "searches for lower electronic states, and single points in r²SCAN, PBEsol and RPBE, in our DFT code, 14 runs (99 to 100 atoms): 39 to 151 s each on one H200.", "a search for paths on the learned potential PET-MAD-S 1.6, 4 runs (99 atoms): 202 to 753 s each on 4 vCPUs (AMD EPYC).", "r²SCAN relaxations in our DFT code, of a guest on the host's site, 4 runs (100 atoms): 162 to 249 s each on 8 vCPUs (AMD EPYC).", "r²SCAN relaxation of an element's crystal in our DFT code, 3 runs (1 to 2 atoms): 9 to 12 s each on 8 vCPUs (AMD EPYC).", "PBEsol relaxation of an element's crystal in our DFT code, 3 runs (1 to 2 atoms): 7 to 9 s each on 8 vCPUs (AMD EPYC).", "RPBE relaxation of an element's crystal in our DFT code, 3 runs (1 to 2 atoms): 8 s each on 8 vCPUs (AMD EPYC).", "searches for lower electronic states, and single points in r²SCAN, PBEsol and RPBE, in our DFT code (100 atoms): 43 s on one H100."]}